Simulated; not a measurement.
{"formula": "Pd5In2Ge", "space_group": "Pbam", "property": "plasma frequency and Fermi velocity", "method": {"name": "r²SCAN", "program": "The DFT code and BoltzTraP2 26.3.1", "known_error": "In our tests on 28 metals, its plasma frequencies missed the measured ones by 13% in the median and were mostly too high, most of all in the magnets Fe and FeSn, at 1.7 and 2.6 times the measured."}, "notes": ["BoltzTraP2 interpolated the bands from 2424 irreducible k-points. The sums over the Fermi surface are at 300 K, without spin–orbit coupling. The plasma frequency is Drude's, unscreened. All electrons are taken to have one mean free path λ, which isn't calculated. Correlations that make electrons heavier are left out."], "values": {"plasma_frequency_eV": 4.31, "rms_fermi_velocity_1e5_m_per_s": 5.82, "resistivity_times_mean_free_path_1e-16_ohm_m2": 16.1, "lowest_plasma_frequency_eV": 3.8, "highest_plasma_frequency_eV": 4.98, "resistivity_times_mean_free_path_along_best_axis_1e-16_ohm_m2": 12.4, "resistivity_times_mean_free_path_along_worst_axis_1e-16_ohm_m2": 20.0}, "structure": {"cell": {"a": 5.631, "b": 10.862, "c": 4.232}, "sites": [["Pd", "2a", 0, 0, 0], ["Pd", "4g", 0.0777, 0.2728, 0], ["Pd", "4h", 0.1775, 0.5938, 0.5], ["In", "4h", 0.1482, 0.8495, 0.5], ["Ge", "2c", 0, 0.5, 0]], "relaxed_in": "r²SCAN", "starting_structure": "a calculated one from the Alexandria database"}, "ground_state": {"method": "r²SCAN", "program": "dft", "energy_above_hull_meV_per_atom": 23, "magnetic_order": "none"}, "notes_on_the_results": {"notes": ["The plasma frequency is 4.98 eV along c, 4.05 along a and 3.80 along b, with a root mean square of 4.31. On their own k-mesh, these sums have 0.34 states per eV and atom at the Fermi level.", "The resistivity times λ is 12.4 × 10⁻¹⁶ Ω m² along c, 18.0 along a and 20.0 along b, with a harmonic mean of 16.1."]}, "run_times": {"this_property": ["r²SCAN single point with band energies, 13 runs (16 atoms, 180 k-points): from 9 s (bands at 64 k-points) to 82 s (bands at 606 k-points) on 16 vCPUs, summing to 11 min.", "BoltzTraP2, band interpolation and Boltzmann transport, 5 runs (16 atoms, 9 bands): from 6 s (64 irreducible k-points) to 50 s (2,424 irreducible k-points) on 4 vCPUs (AMD EPYC), summing to 82 s.", "Together these used 2.9 vCPU-hours."]}}